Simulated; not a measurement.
{"formula": "Rh3Ge", "space_group": "I4/mcm", "property": "orbital make-up of the electronic states", "method": {"name": "r²SCAN, with Löwdin's projections of the states", "program": "our DFT code", "known_error": "In our tests on 61 crystals, our DFT code and VASP agreed within 0.05 eV on a centre and 1 point on a share nine times in ten, but another choice of orbitals often changes a share by 10 to 60% of itself, and typically moves a centre by 0.1 eV, or by 0.3 for an early metal's d and 0.7 for a metal's p."}, "notes": ["Our DFT code projects the states on free atoms' orbitals, made orthogonal by Löwdin's method, and our own script averages over energy, so counts and shares are approximate.", "A shell's centre is the mean energy of the middle 80% of its filled states, over all its element's atoms, and its marks are the means around their 10% and 90% points. Its count includes its share of the bonds, so a formally empty shell has one too.", "Energies are from the Fermi level, and states are counted down to −12 eV, or −17 for Ge 4s and Ge 4p. A shell may have gaps between its marks, so its centre is a mean and needn't be a level. Weight in a distant band can pull a mark far out, and the centre too.", "Densities of states are of both spins, and are converged to about 5%, except beside narrow peaks and in dips. Those at the Fermi level are averaged over about 0.1 eV, so beside a steep edge they take in its tail.", "The rest of the states lies in shells that aren't named, such as most elements' outer s, or in no orbital, as between the atoms. Most metals' empty p shells aren't projected on, so their neighbours' counts and shares take in part of that weight."], "values": {"filled_shells": {"Rh 4d": {"electrons_per_atom": 8.2, "centre_eV": -2.73, "lower_mark_eV": -5.2, "upper_mark_eV": -0.6}, "Ge 4s": {"electrons_per_atom": 1.4, "centre_eV": -9.56, "lower_mark_eV": -10.7, "upper_mark_eV": -3.2}, "Ge 4p": {"electrons_per_atom": 2.6, "centre_eV": -4.52, "lower_mark_eV": -6.2, "upper_mark_eV": -1.6}}, "states_at_the_fermi_level_per_eV_per_atom": 0.82, "mean_states_per_eV_per_atom_in_ranges_from_the_fermi_level": {"−1.5 to 0 eV": 1.23, "−0.3 to 0 eV": 0.93, "0 to 0.3 eV": 0.73, "0 to 1.5 eV": 0.54}, "shares_at_the_fermi_level_percent": {"Rh 4d": 87, "Ge 4p": 3, "Ge 4s": 2, "the rest": 7}, "states_at_the_fermi_level_per_eV_per_atom_of_its_element": {"Rh 4d": 0.96, "Ge 4s": 0.064, "Ge 4p": 0.11}}, "structure": {"cell": {"a": 5.212, "c": 8.187}, "sites": [["Rh", "4a", 0, 0, 0.25], ["Rh", "8h", 0.1872, 0.6872, 0], ["Ge", "4b", 0, 0.5, 0.25]], "relaxed_in": "r²SCAN", "starting_structure": "a calculated one from the Open Quantum Materials Database"}, "ground_state": {"method": "r²SCAN", "program": "our DFT code", "energy_above_hull_meV_per_atom": 41, "magnetic_order": "none"}, "notes_on_the_results": {"notes": ["Within 1.5 eV of the Fermi level the density of states, per eV and atom and averaged over about 0.1 eV, is highest (1.55) at −1.30 eV. It stays above half of that from −2.98 to +0.03 eV, which reaches beyond those 1.5 eV. Within 1.5 eV of the Fermi level it is lowest (0.14) at +1.30 eV."]}, "run_times": {"this_property": ["Our DFT code, r²SCAN single point with density of states (8 atoms, 9×9×9 k-mesh, 16×16×16 k-mesh for the density of states): 18 s on 16 vCPUs (AMD EPYC)."]}}